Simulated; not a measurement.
{"formula": "SrY2Ag2", "space_group": "P4/mbm", "property": "electric field gradients and quadrupole couplings", "method": {"name": "r²SCAN", "program": "dft", "known_error": "In our tests on 74 crystals, 83 quadrupole couplings of various elements lay typically 10% from the measured ones, and within 25% four times in five, though small ones can be far off."}, "notes": ["The gradients are for atoms at rest. Vzz is the tensor's principal value of largest size. A coupling is the size of eQVzz/h, for the isotope's tabulated quadrupole moment Q (Stone, IAEA, INDC(NDS)-0833, 2021)."], "caution": "Some of these results are doubtful; see the notes after them.", "values": {"sites": {"Sr": {"Vzz_1e21_V_per_m2": 5.87, "asymmetry": 0.0, "Vzz_axis": "along c", "isotope": "87Sr", "quadrupole_coupling_size_MHz": 43.3, "highest_NQR_line_MHz": 7.22}, "Y": {"Vzz_1e21_V_per_m2": 6.38, "asymmetry": 0.28}, "Ag": {"Vzz_1e21_V_per_m2": -7.99, "asymmetry": 0.42}}}, "structure": {"cell": {"a": 8.466, "c": 3.97}, "sites": [["Sr", "2a", 0, 0, 0], ["Y", "4h", 0.1539, 0.6539, 0.5], ["Ag", "4g", 0.3723, 0.8723, 0]], "relaxed_in": "r²SCAN", "starting_structure": "a calculated one from the Alexandria database"}, "ground_state": {"method": "r²SCAN", "program": "dft", "energy_above_hull_meV_per_atom": 134, "magnetic_order": "none"}, "notes_on_the_results": {"notes": ["At Y and Ag, a coarser mesh of k-points may change the gradient by up to a quarter, or by 0.04 × 10²¹ V/m² where it is small."]}, "run_times": {"this_property": ["r²SCAN single point with electric field gradients, 2 runs (10 atoms): 17 s (648 k-points) and 25 s (1,372 k-points) on 16 vCPUs (Intel Xeon)."]}}